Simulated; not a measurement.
{"formula": "ScCoPtGa", "space_group": "F-43m", "property": "magnetic moments under pressure", "method": {"name": "r²SCAN, from cells of slightly less and more volume with the shape and atoms relaxed, at 0 K", "program": "dft", "known_error": "In our tests of r²SCAN on three strongly magnetic metals, the net moment's fall with pressure was within 12% of the measured one in two of them, but three times too small in YFe₂, and in 29 crystals whose d ln m/d ln V was 1 or more, another meta-GGA found no magnetic order in half, and typically differed by a factor of two in the rest."}, "notes": ["The values leave out spin–orbit coupling.", "The remaining notes are on the crystal's structure and ground state.", "r²SCAN puts the magnetic metals Cr, Fe and Co too low in energy beside many of their compounds, so one that has been made can seem unstable, most of all where that element is among its competing phases.", "r²SCAN can give a metal moments that are too large, or that the real one lacks, and can choose the wrong order."], "caution": "The crystal's structure or ground state is in some doubt; see the notes after the results.", "structure": {"cell": {"a": 6.205}, "sites": [["Sc", "4a", 0, 0, 0], ["Co", "4c", 0.25, 0.25, 0.25], ["Pt", "4d", 0.75, 0.75, 0.75], ["Ga", "4b", 0.5, 0.5, 0.5]], "relaxed_in": "r²SCAN", "starting_structure": "a calculated one from the Open Quantum Materials Database"}, "values": {"log_moment_slope_with_log_volume": 0.83, "hydrostatic_bulk_modulus_GPa": 150}, "ground_state": {"method": "r²SCAN", "program": "dft", "energy_above_hull_meV_per_atom": 89, "magnetic_order": "antiferromagnetic"}, "notes_on_the_results": {"notes": ["With 2% less and more volume (steps of 0.02 in ln V), and the shape and atoms relaxed, in the same magnetic order, the pressure changes by +3.13 and −2.86 GPa, which is a bulk modulus of 150 GPa.", "The integral of the spin density's size, which is 0.49 μB per atom, changes by −1.69% when squeezed and by +1.63% when stretched, so d ln m/d ln V is 0.83.", "The remaining notes are on the crystal's structure and ground state.", "In its magnetic order, a distortion strains the crystal by up to 0.2%, which is averaged out in the structure that is given."]}, "run_times": {"this_property": ["r²SCAN relaxation in a fixed cell, 5 runs (8 atoms, 720 k-points, spin-polarised, 1 step): 17 to 62 s each on 16 vCPUs (Intel Xeon), summing to 2.6 min."]}}